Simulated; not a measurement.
{"formula": "Ba3Pt8Ag", "space_group": "R3m", "property": "orbital make-up of the electronic states", "method": {"name": "r²SCAN, with Löwdin's projections of the states", "program": "our DFT code", "known_error": "In our tests on 61 crystals, our DFT code and VASP agreed within 0.05 eV on a centre and 1 point on a share nine times in ten, but another choice of orbitals often changes a share by 10 to 60% of itself, and typically moves a centre by 0.1 eV, or by 0.3 for an early metal's d and 0.7 for a metal's p."}, "notes": ["Our DFT code projects the states on free atoms' orbitals, made orthogonal by Löwdin's method, and our own script averages over energy, so counts and shares are approximate.", "A shell's centre is the mean energy of the middle 80% of its filled states, over all its element's atoms, and its marks are the means around their 10% and 90% points. Its count includes its share of the bonds, so a formally empty shell has one too.", "Energies are from the Fermi level, and states are counted down to −12 eV, or −17 for Ba 5p. A shell may have gaps between its marks, so its centre is a mean and needn't be a level. Weight in a distant band can pull a mark far out, and the centre too.", "Densities of states are of both spins, and are converged to about 5%, except beside narrow peaks and in dips. Those at the Fermi level are averaged over about 0.1 eV, so beside a steep edge they take in its tail.", "The rest of the states lies in shells that aren't named, such as most elements' outer s, or in no orbital, as between the atoms. Most metals' empty p shells aren't projected on, so their neighbours' counts and shares take in part of that weight.", "The empty d shell of Ba is projected on for the shares, and not for the counts.", "The d shell of Ba is wide enough to take in part of the neighbours' states, so its weight at the Fermi level can be too high.", "These states are calculated without spin–orbit coupling, which would split Ba 5p and Pt 5d."], "structure": {"cell": {"a": 5.559, "c": 27.254}, "sites": [["Ba", "3a", 0, 0, 0], ["Ba", "3a", 0, 0, 0.1272], ["Ba", "3a", 0, 0, 0.5071], ["Pt", "3a", 0, 0, 0.3146], ["Pt", "3a", 0, 0, 0.8151], ["Pt", "9b", 0.1661, 0.8339, 0.9008], ["Pt", "9b", 0.1681, 0.8319, 0.396], ["Ag", "3a", 0, 0, 0.631]], "relaxed_in": "r²SCAN", "starting_structure": "a calculated one from the Alexandria database"}, "values": {"filled_shells": {"Ba 5p": {"electrons_per_atom": 6.0, "centre_eV": -13.06, "lower_mark_eV": -14.0, "upper_mark_eV": -11.0}, "Pt 5d": {"electrons_per_atom": 9.1, "centre_eV": -2.87, "lower_mark_eV": -4.8, "upper_mark_eV": -1.2}, "Ag 4d": {"electrons_per_atom": 9.9, "centre_eV": -4.2, "lower_mark_eV": -5.0, "upper_mark_eV": -2.8}}, "states_at_the_fermi_level_per_eV_per_atom": 0.62, "mean_states_per_eV_per_atom_in_ranges_from_the_fermi_level": {"−1.5 to 0 eV": 0.73, "−0.3 to 0 eV": 0.47, "0 to 0.3 eV": 0.54, "0 to 1.5 eV": 0.33}, "shares_at_the_fermi_level_percent": {"Pt 5d": 63, "Ba 5d": 13, "the rest": 24}, "states_at_the_fermi_level_per_eV_per_atom_of_its_element": {"Ba 5d": 0.33, "Pt 5d": 0.58, "Ag 4d": 0.023}}, "ground_state": {"method": "r²SCAN", "program": "our DFT code", "energy_above_hull_meV_per_atom": 26, "magnetic_order": "none"}, "notes_on_the_results": {"notes": ["Within 1.5 eV of the Fermi level the density of states, per eV and atom and averaged over about 0.1 eV, is highest (2.50) at the lower end of that range. Within 1.5 eV of the Fermi level it is lowest (0.15) at +1.15 eV."]}, "run_times": {"this_property": ["Our DFT code, r²SCAN single point with density of states, 2 runs (12 atoms, 8×8×8 k-mesh, 14×14×14 k-mesh for the density of states): 2.9 to 3.2 min each on 16 vCPUs (Intel Xeon).", "Of these, the runs added for the analysis of the shells (methods run: r²SCAN) used 51 vCPU-minutes.", "Of these, the runs added for the analysis of the Fermi level (methods run: r²SCAN) used 47 vCPU-minutes.", "A calculation may also rest on runs that weren't added for it."]}}